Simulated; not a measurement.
{"formula": "FePt12Ga3", "space_group": "P4/mmm", "property": "relaxed structure and formation energy", "method": {"name": "r²SCAN", "program": "our DFT code", "known_error": "On magnetic metals in our tests, it missed measured formation enthalpies by 0.08 eV per atom and volumes by 2% on average. Its competing phases and elements may have used any of our builds. Put on one zero, their energies agreed within 0.13 meV per atom in nine of ten, but about one magnetic run in fifty ended in another state."}, "notes": ["A learned potential took the relaxation's first steps, and DFT finished it. No distortion of lower symmetry was looked for, except any that an order of spins or orbitals brings, so the crystal may be unstable against one.", "The values with spin–orbit coupling rest on a further run, with no atom moved and the spins started along c. All the others leave it out. In our tests on six compounds, our DFT code and VASP differed by 0.01 eV per atom on average in the coupling's effect on the formation energy.", "The hull is built from a list of measured and predicted phases of these elements, in the same method. Most of those were relaxed by a learned potential and then loosely by DFT, which in a few left the potential's cell as it was.", "In our tests the cohesive energies of 22 transition metals missed by 0.4 eV per atom on average, and a compound carries its elements' errors in proportion.", "The states at the Fermi level are averaged over about 0.1 eV.", "A label such as Pt1 counts that element's sites, in the structure's order.", "The formation energy is relative to ferromagnetic bcc Fe, fcc Pt and α-Ga.", "Our list of phases has no other structure of this formula, so none was compared.", "r²SCAN puts the magnetic metals Cr, Fe and Co too low in energy beside many of their compounds, so one that has been made can seem unstable, most of all where that element is among its competing phases. In our tests, the formation energies of CoSb, Co₂P, Zr₂Co, HfCo₂, FeGe, FeSi and Cr₃Si lay about 0.1 to 0.2 eV per atom above measured ones, but those of Pt's alloys with Cr or Fe (CrPt₃, FePt, FePt₃ and Fe₃Pt) lay about as far below.", "r²SCAN can give a metal moments that are too large, or that the real one lacks, and can choose the wrong order."], "structure": {"cell": {"a": 3.901, "c": 15.624}, "sites": [["Fe", "1a", 0, 0, 0], ["Pt", "1c", 0.5, 0.5, 0], ["Pt", "1d", 0.5, 0.5, 0.5], ["Pt", "2h", 0.5, 0.5, 0.2492], ["Pt", "4i", 0, 0.5, 0.1233], ["Pt", "4i", 0, 0.5, 0.3747], ["Ga", "1b", 0, 0, 0.5], ["Ga", "2g", 0, 0, 0.2506]], "relaxed_in": "r²SCAN", "before_relaxation": {"source": "a calculated one from the Alexandria database", "space_group": "P4/mmm", "cell": {"a": 3.944, "c": 15.71}, "sites": [["Fe", "1a", 0, 0, 0], ["Pt", "1c", 0.5, 0.5, 0], ["Pt", "1d", 0.5, 0.5, 0.5], ["Pt", "2h", 0.5, 0.5, 0.2486], ["Pt", "4i", 0, 0.5, 0.1224], ["Pt", "4i", 0, 0.5, 0.3745], ["Ga", "1b", 0, 0, 0.5], ["Ga", "2g", 0, 0, 0.2502]]}}, "values": {"formation_energy_eV_per_atom": -0.42, "energy_above_hull_meV_per_atom": 14, "cohesive_energy_eV_per_atom": 5.5, "band_gap_eV": 0.0, "states_at_fermi_level_per_eV_per_atom": 0.63, "unenhanced_sommerfeld_coefficient_mJ_per_K2_per_mol_of_atoms": 1.48, "density_g_per_cm3": 18.2, "volume_Å3_per_atom": 14.86, "magnetic_order": "antiferromagnetic", "kind_of_order_is_decided_in_this_method": true, "net_moment_μB_per_formula_unit": 0.0, "formation_energy_with_spin_orbit_eV_per_atom": -0.393, "band_gap_with_spin_orbit_eV": 0.0, "states_at_fermi_level_with_spin_orbit_per_eV_per_atom": 0.65, "dimensions_of_bonding": 3, "is_polar": false, "nearest_neighbours_Å": {"Fe–Pt": 2.74, "Pt–Pt": 2.74, "Pt–Ga": 2.75}, "neighbours": {"Fe": "12 Pt (8 at 2.74 and 4 at 2.76 Å) [cuboctahedron]", "Pt1": "8 Pt at 2.74 Å and 4 Fe at 2.76 Å [cuboctahedron]", "Pt2, Pt3 and Pt5": "4 Ga at 2.75 to 2.76 Å and 8 Pt at 2.76 to 2.77 Å [cuboctahedron]", "Pt4": "2 Fe at 2.74 Å, 8 Pt (2 at 2.74, 4 at 2.76 and 2 at 2.77 Å) and 2 Ga at 2.79 Å [cuboctahedron]", "Ga1 and Ga2": "12 Pt at 2.75 to 2.79 Å [cuboctahedron]"}, "shortest_distances_of_other_pairs_Å": {"Ga–Ga": 3.9, "Fe–Fe": 3.9, "Fe–Ga": 3.92}, "lowest_mixture_of_other_formulas": [{"formula": "Pt3Ga", "space_group": "P4/mbm", "share_of_atoms": 0.75, "formation_energy_eV_per_atom": -0.48, "structure_is_from": "the Materials Project"}, {"formula": "FePt3", "space_group": "Pm-3m", "share_of_atoms": 0.25, "formation_energy_eV_per_atom": -0.297, "structure_is_from": "the Materials Project"}], "energy_above_that_mixture_meV_per_atom": 14}, "run_times": {"relaxation_and_ground_state": ["The learned potential PET-OMat, first guess at the structure, which DFT may not use (16 atoms): 7 s on 4 vCPUs (Intel Xeon).", "Our DFT code, r²SCAN single point, 5 runs (16 atoms): from 14 s (32 k-points, spin-polarised) to 28 s (200 k-points, spin-polarised, light settings) on 4 vCPUs (AMD EPYC), summing to 1.8 min.", "Our DFT code, r²SCAN single point, 8 runs (spin-polarised): from 11 s (16 atoms, 256 k-points, light settings) to 86 s (32 atoms, 352 k-points) on 16 vCPUs, summing to 4.5 min.", "Our DFT code, r²SCAN relaxation, 2 runs (spin-polarised): 19 s (16 atoms, 196 k-points, 5 steps) and 43 s (32 atoms, 80 k-points, 4 steps) on 16 vCPUs (AMD EPYC).", "Our DFT code, r²SCAN single point with band energies (32 atoms, 352 k-points, bands at 122 k-points, spin-polarised): 2.1 min on 16 vCPUs (AMD EPYC).", "Our DFT code, r²SCAN single point with density of states (32 atoms, 50 k-points, 400-point k-mesh for the density of states, spin-polarised): 2.3 min on 16 vCPUs (Intel Xeon).", "Our DFT code, r²SCAN+SOC single point with density of states (32 atoms, 50 k-points, 400-point k-mesh for the density of states): 3.8 min on 16 vCPUs (AMD EPYC).", "Together these used 3.8 vCPU-hours."]}}